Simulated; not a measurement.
{"subject": "SnO₂ with Ta on 6.25% of the Sn sites (1.7×10²¹ cm⁻³)", "series": ["Dopants on 6.25% of the Sn sites of SnO₂ (1.7×10²¹ cm⁻³)", "Ta on Sn in SnO₂"], "host": {"name": "SnO₂", "space_group": "P4_2/mnm", "conventional_vectors_ang": {"a": [4.759, 0.0, 0.0], "b": [0.0, 4.759, 0.0], "c": [0.0, 0.0, 3.201]}, "about": "Its lattice was relaxed beforehand in our DFT code, with r²SCAN.", "conduction_edge_at": "Γ", "valence_edge_at": "Γ"}, "cell": {"about": "One neutral dopant in a periodic cell with the undoped lattice, so the dopants form an ordered array, all of them substitutional, with no pairs, clusters or compensating defects. It doesn't show whether so much can be dissolved, or how much of it would be active in a real sample. In particular, one neutral dopant can't form a negative DX centre by taking another's electron.", "formula": "Sn15O32Ta", "nearest_dopants_apart_ang": 9.3, "vectors_ang": [[4.759, 4.759, 6.402], [-4.759, 4.759, -6.402], [-4.759, -4.759, 6.402]]}, "structure": {"method": "r²SCAN in VASP 6.6.1 (our patched build), on a k-mesh of 3×3×3, through Γ, with our own optimiser. PBEsol first relaxed 6 starts with no symmetry in a cell of 72 atoms: the dopant on its site, with its neighbours moved out or in, with a bond broken in either of two ways, and shaken. r²SCAN then relaxed the lowest few there, each with the symmetry that it nearly had, and the best once more with no symmetry and a bond stretched. The lowest, and up to three others that might be lower at this concentration, were then relaxed in this cell. A form with less symmetry is taken only if it's lower by about 0.03 eV. In r²SCAN, a dopant whose valence differs from the replaced atom's began with a moment, and unless one is given lost it, or was lower without it. A hybrid's own relaxation, which wasn't run, might trap a carrier that this leaves free.", "site": "Sn site, beside 6 O", "point_group": "mmm", "keeps_the_site's_symmetry": true, "dopant's_move_ang": 0.0, "bonds_ang": ["O 1.995", "O 1.995", "O 1.995", "O 1.995", "O 2.003", "O 2.003"], "the_replaced_atom's_bonds_ang": ["O 2.058", "O 2.058", "O 2.067", "O 2.067", "O 2.067", "O 2.067"], "atoms_near_the_dopant_ang": ["Ta 0.000 0.000 0.000", "O -0.910 0.910 1.524", "O 0.910 -0.910 -1.524", "O 0.910 -0.910 1.524", "O -0.910 0.910 -1.524", "O -1.417 -1.417 0.000", "O 1.417 1.417 0.000", "Sn 0.000 0.000 3.208", "Sn 0.000 0.000 -3.208", "O -3.311 1.458 0.000", "O -1.458 3.311 0.000", "O 1.459 -3.311 0.000", "O 3.311 -1.458 0.000", "Sn 2.390 -2.390 -1.596", "Sn -2.390 2.390 1.596", "Sn 2.390 -2.390 1.596", "Sn -2.390 2.390 -1.596", "Sn 2.389 2.389 1.604", "Sn -2.389 -2.389 -1.604", "Sn -2.389 -2.389 1.604", "Sn 2.389 2.389 -1.604", "O 1.446 1.446 3.182", "O -1.446 -1.446 -3.182", "O 1.446 1.446 -3.182", "O -1.446 -1.446 3.182"]}, "lattice_strain": {"method": "r²SCAN in VASP 6.6.1 (our patched build): the doped cell's stress, less the undoped cell's and corrected for the plane waves' cutoff and the forces left on its atoms, over the host's stiffness. This is the strain that would free the cell, to first order, averaged over the dopant's orientations. It includes the free carriers' own effect. The bands below are at the undoped lattice, and the gap's further change is the undoped host's under this strain, in r²SCAN.", "known_error": "Against measured lattices, for 17 dopants in Si, Ge, diamond, GaAs, GaSb and two oxides, the median error in the strain over the dopants' density was 0.25 Å³, or 9%, with every sign right, which passed our check. In those oxides, Nb's in SrTiO₃ was 1% too large, and Sn's in In₂O₃ 37% too small. It has no layered host.", "mean_linear_strain_percent": 0.292, "by_axis_percent": {"across c": 0.306, "along c": 0.264}, "linear_strain_over_the_dopants'_density_ang3": 1.69, "gap's_further_change_eV": -0.1}, "bands": {"method": "Each method is a self-consistent run in VASP 6.6.1 (our patched build) on the structure above, with a Gaussian smearing of 0.08 eV and no spin–orbit coupling. Our own script unfolds its orbitals by projecting them on the host's Bloch states. A doped cell's band edge is where most of the weight of the host's edge state has gone, so the dopant's own states may lie in the gap beyond it. Where the dopant splits degenerate states, an edge or valley is the mean of those that fold onto one k-point of the cell. Changes are from the same cell with no dopant, and an edge's own shift is against the mean potential at the cores of the host's atoms beyond the dopant's neighbours. A share on an atom is that of the weight within all the atoms' spheres. Carriers count as free where over half of their orbital (or 35%, if that gives a whole number of them) lies on the host's few states nearest the edge, or nearly all on its nearest dozen, and the edge itself holds some. Two filled orbitals that share one such state evenly count as one. The plane waves reach 430 eV, with the PAW files O_GW, Sn_d and Ta_pv. The undoped host's Fermi surface for that many carriers comes from fine k-meshes of its primitive cell, in the same method, at 0 K, and gives the rigid bands' values. The unfolded band's shift and slope at one pair of k-points then give the values with the dopant, and those with the same carriers in a uniform background in its place. Those points lie away from the array's Bragg planes, on HSE06's surface for the nearest of 0.5, 1, 2 or 3 carriers in the cell. An ordered array also slows an orbital just by mixing in the host's states that it folds nearby, as a random alloy wouldn't. So the slope is divided by that which the same mixture of up to 14 of the nearest would have in the rigid bands. The Fermi level and the edges keep the array's repulsion between those states, except among nearly level ones, whose mean is taken. The optical mass is ne²/ε₀ωp², with ωp unscreened, so a measured plasma edge lies lower by about √ε∞. It has no enhancement by phonons. None of these functionals has the carriers' dynamical screening, which narrows a real doped crystal's gap, and only the hybrid has part of their exchange. The absorption edge is the lowest vertical transition that the carriers don't block, whether or not it's allowed, with no excitons or band tails. The band that holds no carriers is taken to shift as its edge does. The array folds host states near the conduction edge onto each other, and the dopant's self-consistent potential mixes them. The scattering potential is the root-mean-square matrix element between those that first become nearly level, about 1.90 eV from the edge and 0.82 Å⁻¹ apart, times the cell's volume. Where a second band is nearly level at the same wavevector, the mean includes the element with it too, which may be zero by symmetry. In the Born approximation the rate of scattering between them goes as its square. It isn't a mobility, and says nothing of scattering between other states. It's left out where the dopant mixes them strongly with further levels. Levels are from the doped cell's valence edge, and their ranges are over the k-points that were run. The dopant's own are the states with over a quarter of their weight on it, within the energies that were looked at.", "known_error": "The masses missed our check against measured plasma energies: for 10 pairs of host and dopant, HSE06's median error was 32%, and the meta-GGAs' 19 to 34%. In HSE06, Mo in In₂O₃ got no mass, and counts as a miss. P in Ge was within 1%, Sn in In₂O₃ about 10% too light, C in GaAs 45% too heavy, and Nb in SrTiO₃ 65% too light. Two labs' masses for Al in ZnO themselves differ by a factor of 1.8. The rise of the absorption edge, or of the Fermi level over the valence edge, missed our check: for 10 donors in oxides and GaN, HSE06's was always above the measured one, by a median of 0.24 eV, or 82%, and the meta-GGAs' by 0.23 to 0.29 eV. It had the right order in 39 of the 41 pairs of one lab's samples that differ by over 0.05 eV. The gap's narrowing by carriers missed our check: for Si in β-Ga₂O₃ and Zn in GaAs, HSE06 gave only about 12% of that inferred from measurements, and the meta-GGAs about 5%. Which of a dopant's carriers are bound, and its own levels, weren't checked against measurements, and one dopant in a cell can't be a mixture of charge states. Mo on 6.25% of In₂O₃'s In sites has no free electrons here in HSE06, though measured Mo-doped films have 2 to 5×10²⁰ cm⁻³. In our tests on F in ZnO and Al in Si, a cutoff of 620 eV with finer grids moved the meta-GGAs' change of gap, Fermi level and mass by at most 1%. For Al in 54 atoms of Si, a finer k-mesh moved HSE06's by 3%, 1% and under 1%. The array's shape matters. For 147 dopants in two shapes of cell, scaled to one concentration, r²SCAN's change of gap differed by a median of 0.012 eV (28% of it), and for one in ten by over 0.04 eV, or more than its own size. Between two shapes of cell, for 120 donors and acceptors in r²SCAN, the dopant's effect on the Fermi level differed by a median of 0.006 eV (2% of its depth), and for one in ten by over 0.04 eV (9%). Its effect on the mass differed by under 4% of the mass for nine in ten.", "HSE06, a screened hybrid": {"k_mesh": "2×2×2, shifted off Γ", "spin": "It was run without spin.", "outcome": "Each dopant gives 1 free electron to the host's conduction band, or 1.7×10²¹ cm⁻³.", "undoped_gap_eV": 2.827, "gap_change_eV": 0.029, "conduction_edge": {"shift_eV": -0.027, "weight_kept_percent": 96, "on_the_dopant_percent": 1.6}, "valence_edge": {"shift_eV": -0.056, "weight_kept_percent": 99, "on_the_dopant_percent": 0.0}, "free_electrons": {"with_the_dopant": {"fermi_level_above_the_conduction_edge_eV": 1.532, "fermi_level_above_the_valence_edge_eV": 4.388, "absorption_edge's_rise_eV": 1.794, "optical_mass_in_electron_masses": 0.503, "unscreened_plasma_energy_eV": 2.17}, "undoped_in_a_uniform_background": {"gap_change_eV": -0.156, "fermi_level_above_the_conduction_edge_eV": 1.672, "absorption_edge's_rise_eV": 1.749, "optical_mass_in_electron_masses": 0.418, "unscreened_plasma_energy_eV": 2.38}, "undoped_with_rigid_bands": {"fermi_level_above_the_conduction_edge_eV": 1.62, "absorption_edge's_rise_eV": 1.853, "optical_mass_in_electron_masses": 0.43, "optical_mass_by_axis": {"across c": 0.463, "along c": 0.376}, "unscreened_plasma_energy_eV": 2.35, "states_at_the_fermi_level_per_eV_cm3": 2.1e+21}}, "band_at_the_fermi_surface": {"slope_over_the_undoped_band's": 0.85, "with_only_the_seven_nearest_put_down_to_the_array": 0.85, "with_the_array's_own_slowing": 0.78, "weight_kept_percent": 73, "on_the_dopant_percent": 8.2, "mostly_in_its_shell": "d", "on_the_replaced_atom_when_undoped_percent": 3.3}, "scattering_potential_for_electrons_eV_ang3": 48.0, "dopant's_own_levels": [{"shell": "d", "lies": "in the conduction band", "mean_eV": 4.6, "range_eV": [4.6, 4.61], "filled_percent": 0, "on_the_dopant_percent": 59}, {"shell": "d", "lies": "in the conduction band", "mean_eV": 5.69, "range_eV": [5.42, 5.85], "filled_percent": 0, "on_the_dopant_percent": 67}], "energies_looked_at_eV": [-1.2, 6.4], "notes": ["The dopant's effect on the Fermi level's depth is uncertain, as another method's note shows."]}, "r²SCAN, a meta-GGA": {"k_mesh": "5×5×5, through Γ", "spin": "It was run without spin.", "outcome": "Each dopant gives 1 free electron to the host's conduction band, or 1.7×10²¹ cm⁻³.", "undoped_gap_eV": 1.787, "gap_change_eV": 0.177, "conduction_edge": {"shift_eV": 0.116, "weight_kept_percent": 95, "on_the_dopant_percent": 1.9}, "valence_edge": {"shift_eV": -0.061, "weight_kept_percent": 99, "on_the_dopant_percent": 0.0}, "free_electrons": {"with_the_dopant": {"fermi_level_above_the_conduction_edge_eV": 1.426, "fermi_level_above_the_valence_edge_eV": 3.39, "absorption_edge's_rise_eV": 1.838, "optical_mass_in_electron_masses": 0.642, "unscreened_plasma_energy_eV": 1.92}, "undoped_in_a_uniform_background": {"gap_change_eV": -0.012, "fermi_level_above_the_conduction_edge_eV": 1.587, "absorption_edge's_rise_eV": 1.812, "optical_mass_in_electron_masses": 0.453, "unscreened_plasma_energy_eV": 2.29}, "undoped_with_rigid_bands": {"fermi_level_above_the_conduction_edge_eV": 1.58, "absorption_edge's_rise_eV": 1.816, "optical_mass_in_electron_masses": 0.454, "optical_mass_by_axis": {"across c": 0.488, "along c": 0.398}, "unscreened_plasma_energy_eV": 2.29, "states_at_the_fermi_level_per_eV_cm3": 2.3e+21}, "rigid_bands'_change_with_spin_orbit_coupling": {"fermi_level's_depth_eV": -0.001, "optical_mass_percent": 0}}, "band_at_the_fermi_surface": {"slope_over_the_undoped_band's": 0.71, "with_only_the_seven_nearest_put_down_to_the_array": 0.7, "with_the_array's_own_slowing": 0.61, "weight_kept_percent": 50, "on_the_dopant_percent": 18.0, "mostly_in_its_shell": "d", "on_the_replaced_atom_when_undoped_percent": 3.2}, "scattering_potential_for_electrons_eV_ang3": 38.0, "dopant's_own_levels": [{"shell": "d", "lies": "in the conduction band", "mean_eV": 3.44, "range_eV": [3.15, 3.52], "filled_percent": 7, "on_the_dopant_percent": 56}, {"shell": "d", "lies": "in the conduction band", "mean_eV": 3.47, "range_eV": [3.37, 3.52], "filled_percent": 1, "on_the_dopant_percent": 63}, {"shell": "d", "lies": "in the conduction band", "mean_eV": 4.56, "range_eV": [4.1, 4.79], "filled_percent": 0, "on_the_dopant_percent": 63}], "energies_looked_at_eV": [-1.2, 5.5], "notes": ["The dopant's effect on the Fermi level's depth is uncertain. Against the uniform background it's -0.16 eV by the sampled k-points, but -0.26 eV by the two cells' own k-meshes, of a depth of 1.43 eV.", "The mass with the dopant is rough, and may change much with the cell, since the band keeps only 50% of its weight at the sampled k-points."]}, "TASK, a meta-GGA made for band gaps": {"k_mesh": "5×5×5, through Γ", "spin": "It was run without spin.", "outcome": "States that aren't host-like lie at the Fermi level and pin it, so each dopant gives about 0.74 free electrons to the host's conduction band, or 1.3×10²¹ cm⁻³. That is our estimate of what the band holds once it has one Fermi level with those states, whose own levels are held fixed. The run's coarse k-mesh counts 0.86. It's more sensitive still to the dopant's bonds, which are r²SCAN's in every method. ", "undoped_gap_eV": 2.658, "gap_change_eV": 0.162, "conduction_edge": {"shift_eV": 0.099, "weight_kept_percent": 95, "on_the_dopant_percent": 1.9}, "valence_edge": {"shift_eV": -0.063, "weight_kept_percent": 99, "on_the_dopant_percent": 0.0}, "free_electrons": {"with_the_dopant": {"fermi_level_above_the_conduction_edge_eV": 1.278, "fermi_level_above_the_valence_edge_eV": 4.098, "absorption_edge's_rise_eV": 1.645}, "undoped_with_rigid_bands": {"fermi_level_above_the_conduction_edge_eV": 1.278, "absorption_edge's_rise_eV": 1.484, "optical_mass_in_electron_masses": 0.424, "optical_mass_by_axis": {"across c": 0.453, "along c": 0.375}, "unscreened_plasma_energy_eV": 2.04, "states_at_the_fermi_level_per_eV_cm3": 1.9e+21}}, "scattering_potential_for_electrons_eV_ang3": 40.0, "dopant's_own_levels": [{"shell": "d", "lies": "in the conduction band", "mean_eV": 4.15, "range_eV": [3.88, 4.22], "filled_percent": 10, "on_the_dopant_percent": 60}, {"shell": "d", "lies": "in the conduction band", "mean_eV": 4.18, "range_eV": [4.08, 4.23], "filled_percent": 2, "on_the_dopant_percent": 65}, {"shell": "d", "lies": "in the conduction band", "mean_eV": 5.22, "range_eV": [4.8, 5.51], "filled_percent": 0, "on_the_dopant_percent": 66}], "energies_looked_at_eV": [-1.2, 6.3], "notes": ["We couldn't follow the unfolded band at the sampled k-points, where the dopant mixes strongly with it or another band crosses it, so it's given no mass, and its Fermi level takes the host's band as rigid beyond the edge.", "The dopant's effect on the Fermi level's depth is uncertain, as another method's note shows."]}, "LAK, a meta-GGA made for gaps and bonding": {"k_mesh": "5×5×5, through Γ", "spin": "It was run without spin.", "outcome": "States that aren't host-like lie at the Fermi level and pin it, so each dopant gives about 0.77 free electrons to the host's conduction band, or 1.3×10²¹ cm⁻³. That is our estimate of what the band holds once it has one Fermi level with those states, whose own levels are held fixed. The run's coarse k-mesh counts 0.90. It's more sensitive still to the dopant's bonds, which are r²SCAN's in every method. ", "undoped_gap_eV": 2.191, "gap_change_eV": 0.168, "conduction_edge": {"shift_eV": 0.111, "weight_kept_percent": 95, "on_the_dopant_percent": 1.9}, "valence_edge": {"shift_eV": -0.057, "weight_kept_percent": 99, "on_the_dopant_percent": 0.0}, "free_electrons": {"with_the_dopant": {"fermi_level_above_the_conduction_edge_eV": 1.346, "fermi_level_above_the_valence_edge_eV": 3.706, "absorption_edge's_rise_eV": 1.721}, "undoped_with_rigid_bands": {"fermi_level_above_the_conduction_edge_eV": 1.346, "absorption_edge's_rise_eV": 1.553, "optical_mass_in_electron_masses": 0.423, "optical_mass_by_axis": {"across c": 0.455, "along c": 0.371}, "unscreened_plasma_energy_eV": 2.08, "states_at_the_fermi_level_per_eV_cm3": 1.9e+21}}, "scattering_potential_for_electrons_eV_ang3": 37.0, "dopant's_own_levels": [{"shell": "d", "lies": "in the conduction band", "mean_eV": 3.75, "range_eV": [3.49, 3.82], "filled_percent": 9, "on_the_dopant_percent": 60}, {"shell": "d", "lies": "in the conduction band", "mean_eV": 3.78, "range_eV": [3.68, 3.82], "filled_percent": 1, "on_the_dopant_percent": 64}, {"shell": "d", "lies": "in the conduction band", "mean_eV": 4.82, "range_eV": [4.43, 5.08], "filled_percent": 0, "on_the_dopant_percent": 66}], "energies_looked_at_eV": [-1.2, 5.9], "notes": ["We couldn't follow the unfolded band at the sampled k-points, where the dopant mixes strongly with it or another band crosses it, so it's given no mass, and its Fermi level takes the host's band as rigid beyond the edge.", "The dopant's effect on the Fermi level's depth is uncertain, as another method's note shows."]}, "agreement": "The methods disagree on the number of free carriers. At the undoped lattice the gap widens in HSE06, r²SCAN, TASK and LAK. Against the rigid bands', the optical mass rises in HSE06 and r²SCAN."}, "run_times": ["PBEsol relaxation of a doped cell in VASP, 6 runs (72 atoms): 311 to 1,256 s each on 16 vCPUs (AMD EPYC).", "r²SCAN relaxation of a doped cell in VASP, 6 runs (48 to 72 atoms): 607 to 3,570 s each on 32 vCPUs (AMD EPYC, Intel Xeon).", "r²SCAN bands of the doped cell in VASP (48 atoms): 488 s on 32 vCPUs (AMD EPYC).", "r²SCAN stress of the doped cell in VASP (48 atoms): 742 s on 32 vCPUs (AMD EPYC).", "r²SCAN stress of the undoped cell in VASP (48 atoms): 475 s on 32 vCPUs (AMD EPYC).", "r²SCAN bands of the undoped cell in VASP (48 atoms): 468 s on 32 vCPUs (AMD EPYC).", "r²SCAN bands of the undoped cell with carriers in a uniform background in VASP (48 atoms): 519 s on 32 vCPUs (AMD EPYC).", "TASK bands of the doped cell in VASP (48 atoms): 783 s on 32 vCPUs (Intel Xeon).", "TASK bands of the undoped cell in VASP (48 atoms): 448 s on 32 vCPUs (AMD EPYC).", "TASK bands of the undoped cell with carriers in a uniform background in VASP (48 atoms): 723 s on 32 vCPUs (AMD EPYC).", "LAK bands of the doped cell in VASP (48 atoms): 547 s on 32 vCPUs (AMD EPYC).", "LAK bands of the undoped cell in VASP (48 atoms): 436 s on 32 vCPUs (AMD EPYC).", "LAK bands of the undoped cell with carriers in a uniform background in VASP (48 atoms): 501 s on 32 vCPUs (AMD EPYC).", "HSE06 bands of the doped cell in VASP (48 atoms): 2,690 s on 32 vCPUs (AMD EPYC).", "HSE06 bands of the undoped cell in VASP (48 atoms): 1,456 s on 32 vCPUs (Intel Xeon).", "HSE06 bands of the undoped cell with carriers in a uniform background in VASP (48 atoms): 2,995 s on 32 vCPUs (AMD EPYC)."]}